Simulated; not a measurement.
{"formula": "K3TlTh2S6", "space_group": "C2/m", "property": "relaxed structure and formation energy", "method": {"name": "r²SCAN+rVV10", "program": "our DFT code"}, "notes": ["A learned potential took the relaxation's first steps, and DFT finished it. No distortion of lower symmetry was looked for, except any that an order of spins or orbitals brings, so the crystal may be unstable against one.", "The values with spin–orbit coupling rest on a further run, with no atom moved. All the others leave it out. In our tests on ThN and ThTe, the coupling raised the formation energy by 0.01 eV per atom in our DFT code, but by 0.06 and 0.03 in VASP.", "The hull is built from a list of measured and predicted phases of these elements, in the same method. Most of those were relaxed by a learned potential and then loosely by DFT, which in a few left the potential's cell as it was.", "In our tests the cohesive energies of Th to Cm missed by up to 1 eV per atom.", "Without spin–orbit coupling, which lowers free atoms of Tl, Pb, Bi and Po, the cohesive energy is too high.", "A label such as K1 counts that element's sites, in the structure's order.", "The formation energy is relative to bcc K, hcp Tl, fcc Th and orthorhombic S₈.", "Our list of phases has no other structure of this formula, so none was compared.", "Thorium has no stable isotope, so this crystal is radioactive.", "The gap in r²SCAN+rVV10 is typically 20 to 30% too narrow, by our tests."], "values": {"formation_energy_eV_per_atom": -1.793, "energy_above_hull_meV_per_atom": 45, "cohesive_energy_eV_per_atom": 4.82, "band_gap_eV": 1.76, "gap_is_direct": false, "least_direct_gap_eV": 2.06, "density_g_per_cm3": 4.71, "volume_Å3_per_atom": 28.77, "magnetic_order": "none", "formation_energy_with_spin_orbit_eV_per_atom": -1.78, "band_gap_with_spin_orbit_eV": 1.74, "least_direct_gap_with_spin_orbit_eV": 2.04, "dimensions_of_bonding": 3, "is_polar": false, "nearest_neighbours_Å": {"Th–S": 2.62, "K–S": 3.06, "Tl–S": 3.13}, "neighbours": {"K1": "6 S (4 at 3.06 and 2 at 3.26 Å) [KS₆ octahedron, angles 79 to 101°]", "K2": "6 S at 3.19 to 3.39 Å [KS₆ octahedron, angles 76 to 100°]", "Tl": "6 S (4 at 3.13 and 2 at 3.26 Å) [TlS₆ octahedron, angles 77 to 103°]", "Th": "6 S at 2.62 to 2.91 Å [ThS₆ octahedron, uneven bonds, angles 81 to 98°]", "S1": "2 Th at 2.80 Å (98° apart), 3 K (1 at 3.19 and 2 at 3.31 Å) and 1 Tl at 3.26 Å", "S2": "3 Th (2 at 2.89 and 1 at 2.91 Å) and 3 K (1 at 3.26 and 2 at 3.39 Å)", "S3": "1 Th at 2.62 Å, 3 K (2 at 3.06 and 1 at 3.21 Å) and 2 Tl at 3.13 Å"}, "lowest_mixture_of_other_formulas": [{"formula": "K2ThS3", "space_group": "C2/m", "share_of_atoms": 0.75, "formation_energy_eV_per_atom": -1.986, "structure_is_from": "Alexandria"}, {"formula": "Tl4ThS4", "space_group": "C2/m", "share_of_atoms": 0.188, "formation_energy_eV_per_atom": -1.082, "structure_is_from": "Alexandria"}, {"formula": "ThS2", "space_group": "Pnma", "share_of_atoms": 0.062, "formation_energy_eV_per_atom": -2.329, "structure_is_from": "the Materials Project"}], "energy_above_that_mixture_meV_per_atom": 45}, "structure": {"cell": {"a": 18.837, "b": 4.23, "c": 8.894, "beta": 103.03}, "sites": [["K", "2a", 0, 0, 0], ["K", "4i", 0.3482, 0, 0.6636], ["Tl", "2c", 0, 0, 0.5], ["Th", "4i", 0.3344, 0, 0.1702], ["S", "4i", 0.1761, 0, 0.63], ["S", "4i", 0.1769, 0, 0.0549], ["S", "4i", 0.4772, 0, 0.234]], "relaxed_in": "r²SCAN+rVV10", "before_relaxation": {"source": "a calculated one from the Alexandria database", "space_group": "C2/m", "cell": {"a": 19.079, "b": 4.264, "c": 9.051, "beta": 103.7}, "sites": [["K", "2a", 0, 0, 0], ["K", "4i", 0.3472, 0, 0.6629], ["Tl", "2c", 0, 0, 0.5], ["Th", "4i", 0.3343, 0, 0.1691], ["S", "4i", 0.1758, 0, 0.6348], ["S", "4i", 0.1781, 0, 0.0513], ["S", "4i", 0.4762, 0, 0.2331]]}}, "notes_on_the_results": {"notes": ["Through its 6 S, Tl shares edges with 2 Tl and 4 Th. Through its 6 S, Th shares edges with 2 Tl and 4 Th. That count leaves out K.", "No moments survive from a start with parallel spins.", "The band gap is indirect, from the zone-boundary point k = (0, 0, 0.5) to the zone-boundary point k = (1, 0, 0). The least direct gap lies at a point near k = (0.67, 0, 0.17). Here k is in the reciprocal axes of the conventional cell."], "on_the_method": {"known_error": "On compounds with a large volume per atom in our tests, it missed measured formation enthalpies by 0.06 eV per atom and volumes by 1.7% on average. Its competing phases and elements may have used any of our builds. Put on one zero, their energies agreed within 0.13 meV per atom in nine of ten, but about one magnetic run in fifty ended in another state."}}, "run_times": {"relaxation_and_ground_state": ["The learned potential PET-MAD, first guess at the structure, which DFT may not use (12 atoms): 9 s on 4 vCPUs (AMD EPYC).", "Our DFT code, r²SCAN+rVV10 single point, 2 runs (12 atoms): 10 s (25 k-points) and 23 s (36 k-points, spin-polarised) on 4 vCPUs (Intel Xeon).", "Our DFT code, r²SCAN+rVV10 relaxation, 2 runs (12 atoms): 9 s (135 k-points, 2 steps) and 12 s (36 k-points, 7 steps) on 16 vCPUs (Intel Xeon).", "Our DFT code, r²SCAN+rVV10 single point with band energies (12 atoms, 36 k-points, bands at 66 k-points): 12 s on 16 vCPUs (Intel Xeon).", "Our DFT code, r²SCAN+rVV10 single point with band energies (12 atoms, 36 k-points, bands at 21 k-points): 15 s on 4 vCPUs (Intel Xeon).", "Our DFT code, r²SCAN+rVV10+SOC single point with band energies (12 atoms, 25 k-points, bands at 11 k-points): 13 s on 16 vCPUs (Intel Xeon).", "Together these used 16 vCPU-minutes."]}}